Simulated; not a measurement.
{"formula": "Cr5B3", "space_group": "I4/mcm", "property": "relaxed structure and ground state", "method": {"name": "PBEsol", "program": "VASP 6.6.1", "in_general": "The crystal is relaxed with density functional theory in VASP, a plane-wave PAW code, using PBEsol, a GGA functional, with spin. DFT starts from a learned potential's guess (PET-MAD or PET-OMat) where that lies near the starting structure, and from the starting structure too where the guess goes far. A few collinear magnetic orders are tried wherever a moment survives, and the relaxation keeps the starting symmetry unless such an order lowers it. All this is at 0 K, for perfectly ordered crystals, without zero-point energy, spin–orbit coupling, a Hubbard U or long-range dispersion forces. VASP gives the energies, forces and stresses, and our own optimiser moves the atoms and the cell, with the stress corrected for the finite cutoff."}, "structure": {"cell": {"a": 5.386, "c": 9.858}, "sites": [["Cr", "4c", 0, 0, 0], ["Cr", "16l", 0.1711, 0.6711, 0.1462], ["B", "4a", 0, 0, 0.25], ["B", "8h", 0.3816, 0.8816, 0]], "relaxed_in": "PBEsol", "starting_structure": "a calculated one from the Materials Project", "before_relaxation": {"space_group": "I4/mcm", "cell": {"a": 5.41, "c": 9.864}, "sites": [["Cr", "4c", 0, 0, 0], ["Cr", "16l", 0.1711, 0.6711, 0.146], ["B", "4a", 0, 0, 0.25], ["B", "8h", 0.3819, 0.8819, 0]]}}, "values": {"volume_Å3_per_atom": 8.94, "density_g_per_cm3": 6.79, "formation_energy_eV_per_atom": -0.468, "band_gap_eV": 0.0, "magnetic_order": "none"}, "notes_on_the_results": {"notes": ["Relaxed Cr₅B₃: space group I4/mcm, 16 atoms in the primitive cell, 8.94 Å³ per atom, 6.79 g/cm³", "Neighbours: Cr1 has 6 B (4 at 2.15 and 2 at 2.46 Å) and 8 Cr at 2.46 Å [CrB₆ octahedron, uneven bonds]. Cr2 has 5 B (2 at 2.14, 1 at 2.16 and 2 at 2.24 Å) and 11 Cr at 2.37 to 2.88 Å. B1 has 10 Cr (8 at 2.24 and 2 at 2.46 Å). B2 has 1 B at 1.80 Å and 8 Cr (4 at 2.14, 2 at 2.15 and 2 at 2.16 Å).", "Formation energy: −0.468 eV per atom, from bcc Cr (space group Im-3m) and α-rhombohedral B (space group R-3m).", "Magnetism: no moments. No lower state came from starting with parallel or opposed spins.", "Band gap (PBEsol): none, so it is a metal. The density of states at the Fermi level, averaged over about 0.1 eV, is 0.74 per eV per atom."]}, "run_times": {"this_calculation": ["The learned potential PET-OMat, first guess at the structure, which DFT may not use (16 atoms): 9 s on 4 vCPUs (AMD EPYC).", "VASP, PBEsol single point, 17 runs: from 37 s (16 atoms, 200 k-points, light settings) to 7.9 min (32 atoms, 100 k-points, spin-polarised, light settings) on 32 vCPUs, summing to 37 min.", "The learned potential PET-OMat, finite-difference Hessian to precondition DFT's relaxation (16 atoms): 7 s on 4 vCPUs (Intel Xeon).", "VASP, PBEsol relaxation (16 atoms, 147 k-points, 4 steps): 99 s on 32 vCPUs (AMD EPYC).", "VASP, PBEsol single point with band energies (16 atoms, 300 k-points, bands at 90 k-points): 2.3 min on 32 vCPUs (AMD EPYC).", "Together these used 22 vCPU-hours."]}}